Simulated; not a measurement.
{"subject": "Diffusion of one Cu adatom on Cu(100) under 1.5% of biaxial tension", "series": ["Adatoms on Cu(100) under 1.5% of biaxial tension, in which the adatom changes", "Cu adatoms on Cu(100), under strain, in which the biaxial strain changes"], "substrate": "The cell has Cu₈₀ and one adatom, in 10.22 × 10.22 Å at 90°, and is 22.6 Å high. It was cut from the fcc crystal (a = 3.561 Å in r²SCAN+rVV10), with close-packed rows along x, and its lowest 32 atoms are held. The clean slab was relaxed in each semilocal method, also from one random shake, which found nothing lower by over 0.02 eV. No other reconstruction was tried, whatever the real face does.", "method": {"r²SCAN+rVV10": "Plane-wave PAW in the DFT code, with a cutoff of 450 eV (the middle of a smooth one), 3 × 3 k-points centred on Γ, Gaussian smearing of 0.15 eV extrapolated to zero, and a dipole correction. Sites and saddles were run without spin, unless a test of each found a lower magnetic state. Each site and saddle is converged to 0.03 eV/Å on DFT's own forces, and each saddle's DFT curvature along its path is negative or nearly zero, unless a doubt says otherwise. Forces had an SCF tolerance of 1e-6 eV an atom, which is looser than the default. Each energy had the default, and the program's search for lower electronic states.", "PBEsol": "Converged in the same way at its own lattice constant (+0.1%), with a cutoff of 420 eV. Its points began at r²SCAN+rVV10's, and it had no search of its own for other sites or paths.", "RPBE": "Converged in the same way at its own lattice constant (+3.2%), with a cutoff of 420 eV. Its points began at r²SCAN+rVV10's, and it had no search of its own for other sites or paths.", "search": "The learned potential PET-MAD-S v1.6.0 and then PET-OMAD-S v1.0.0, corrected to this case's 10 r²SCAN+rVV10 points, proposed the structures. From 5 unlike places it found 1 site and traced 1 path between sites, and 2 exchanges with one surface atom, of which DFT followed the lowest if it came within about 0.6 eV of the hops. Every energy here is DFT's, but which sites a saddle joins, and the stability of each point in other directions, rest on that corrected potential.", "left_out": "The energies have no zero-point or thermal part, and no spin–orbit coupling. The cell is neutral, and the surface has no defects but those named."}, "known_errors": ["No measurement on a strained, capped, alloyed or partly covered metal was compared. Against 87 measured barriers on flat faces, mostly of metals, r²SCAN+rVV10's median error is 26% (0.08 eV), more often too high than too low, which misses our mark of 20%. Between cases that share an adatom or a substrate and differ by over 0.1 eV, it has the right order in 169 of 186 pairs, with a mean error of 47% of the mean difference. The measurements have errors too, and those of different laboratories sometimes differ severalfold. On the 67 that all three have, the median errors are 25% in r²SCAN+rVV10, 26% in PBEsol and 19% in RPBE.", "Against 26 measured adsorption energies of metal atoms, nearly all on metals, r²SCAN+rVV10's median error is 26% (0.53 eV; always guessing the measured median gives 15%), and it binds too strongly in 21. That misses our mark of 10%.", "A harder search from other starts, begun on another potential, was made for 24 random cases of this sort. It changed none of 31 barriers by over 0.03 eV, and 2 more had a value in only one of the searches. Rearranged structures are only met by chance, and it met one over 0.1 eV below the usual search's lowest in 1 of those cases. In one its lowest site was 1.6 eV (20%) higher.", "In 15 random cases on flat metals, two more layers with a finer k-mesh and more vacuum changed barriers by a mean of 0.01 eV (2% of their mean size) and at most 0.03 eV, and adsorption energies by a mean of 0.04 eV (1% or less of their mean size) and at most 0.14 eV. In 1 case the larger cell gave no barrier. In one more the two cells' lowest sites were unlike structures, 2.8 eV apart.", "In 11 random cases on flat metals, a wider cell changed barriers by a mean of 0.01 eV (3% of their mean size) and at most 0.07 eV, and adsorption energies by a mean of 0.04 eV (1% of their mean size) and at most 0.11 eV. In one more the two cells' lowest sites were unlike structures, 1.1 eV apart."], "meanings": "An adsorption energy is from the clean slab and the free atom, and is negative where the atom binds. A barrier for hopping is the highest saddle on the lowest route that was found from the adatom's lowest site to a copy of it, less that site's energy. A structure counts as rearranged, and not as a site, if an atom of the slab has left its place, or if the adatom lies over 2 Å below where it would touch the slab from above (by covalent radii). In an exchange the adatom takes a surface atom's place, and that atom becomes the adatom. Its barrier also counts from the lowest site.", "energies_eV": {"barrier for hopping, in the easiest direction": {"r²SCAN+rVV10": 0.658, "PBEsol": 0.666, "RPBE": 0.542}, "barrier for exchange with a surface atom": {"r²SCAN+rVV10": 0.759, "PBEsol": 0.756, "RPBE": 0.639}, "adsorption energy": {"r²SCAN+rVV10": -3.454, "PBEsol": -3.404, "RPBE": -2.528}}, "agreement_between_methods": ["The barrier for hopping spans 0.124 eV among these 3 methods, or 20% of their mean size.", "The adsorption energy spans 0.926 eV among these 3 methods, or 30% of their mean size.", "Of the easiest hop and exchange, the easiest hop is lower in r²SCAN+rVV10, PBEsol and RPBE.", "They agree on the sign of each energy that more than one of them gives."], "rates_per_second": {"about": "At 25, 100, 250 and 400 °C, for crossing one copy of that saddle from the site that its barrier counts from, by transition-state theory with no tunnelling or recrossing. Every method takes r²SCAN+rVV10's prefactors, which treat the adatom alone, on a held slab, as a quantum harmonic oscillator. The prefactors haven't been checked against measurements, and an error of 0.1 eV in a barrier changes a rate 49-fold at 25 °C and 5.6-fold at 400 °C.", "hopping, in the easiest direction": {"prefactor": "3.9e12, 3.8e12, 3.8e12, 3.8e12 (from vibrations of 4.0, 4.0 and 5.0 THz at the site, and 3.7 and 5.6 THz across the saddle)", "r²SCAN+rVV10": "2.9e1, 5.0e3, 1.8e6, 4.5e7", "PBEsol": "2.1e1, 3.9e3, 1.5e6, 3.9e7", "RPBE": "2.7e3, 1.8e5, 2.3e7, 3.3e8", "fastest_over_slowest": "1.2e2, 47, 16, 8.5"}, "exchange with a surface atom": {"prefactor": "3.9e12, 3.8e12, 3.8e12, 3.8e12 (assumed to be that for hopping in the easiest direction, so these rates may be tenfold off or more)", "r²SCAN+rVV10": "5.7e-1, 2.2e2, 1.9e5, 7.9e6", "PBEsol": "6.4e-1, 2.4e2, 2.0e5, 8.4e6", "RPBE": "6.1e1, 9.0e3, 2.7e6, 6.3e7", "fastest_over_slowest": "1.1e2, 42, 14, 7.9"}}, "routes_in_r²SCAN+rVV10": {"barrier for hopping, in the easiest direction": "Routes of this height span the whole plane. On the corrected potential one of them has 1 move, of 2.6 Å, and advances by (0.0, -2.6) Å.", "barrier for exchange with a surface atom": "On the corrected potential the Cu atom that is pushed out ends 3.6 Å from where the adatom was."}, "sites_and_saddles_in_r²SCAN+rVV10": {"lowest site": {"place": "a fourfold hollow", "nearest_neighbours_A": "2 Cu at 2.37, 2 Cu at 2.38", "height_over_the_clean_slab's_outermost_atom_A": 1.51, "most_displaced_atom_of_the_slab": "Cu, by 0.05 Å", "adatom's_Bader_charge_e": -0.03, "adatom's_Hirshfeld_moment_muB": 0.0, "change_in_the_work_function_eV": -0.14, "atoms_around_the_adatom_A": "Cu 0.00 0.00 0.00; Cu -1.31 -1.31 -1.49; Cu 1.31 -1.31 -1.49; Cu -1.31 1.31 -1.49; Cu 1.31 1.31 -1.49; Cu 0.00 0.00 -3.20; Cu 0.00 -2.56 -3.20; Cu 2.56 0.00 -3.20; Cu -2.56 0.00 -3.20; Cu 0.00 2.56 -3.20"}, "saddle of the hop": {"energy_over_the_lowest_site_eV": 0.658, "place": "a bridge", "nearest_neighbours_A": "2 Cu at 2.28", "height_over_the_clean_slab's_outermost_atom_A": 1.78, "most_displaced_atom_of_the_slab": "Cu, by 0.09 Å", "adatom's_Bader_charge_e": 0.01, "adatom's_Hirshfeld_moment_muB": 0.0, "change_in_the_work_function_eV": -0.23, "adatom's_rough_share_of_the_motion_along_the_path": 0.94, "atoms_around_the_adatom_A": "Cu 0.00 0.00 0.00; Cu -1.33 0.00 -1.85; Cu 1.34 0.00 -1.85; Cu -1.27 -2.52 -1.74; Cu -1.27 2.52 -1.74; Cu 1.27 -2.52 -1.74; Cu 1.27 2.52 -1.74; Cu 0.00 -1.29 -3.51; Cu 0.00 1.29 -3.51"}, "saddle of the exchange": {"energy_over_the_lowest_site_eV": 0.759, "nearest_neighbours_A": "3 Cu at 2.28, 1 Cu at 2.50, 1 Cu at 2.53", "height_over_the_clean_slab's_outermost_atom_A": 0.79, "most_displaced_atom_of_the_slab": "Cu, by 1.39 Å, with its neighbours 3 Cu at 2.28, 1 Cu at 2.50, 1 Cu at 2.53 Å", "adatom's_Bader_charge_e": -0.05, "adatom's_Hirshfeld_moment_muB": 0.0, "change_in_the_work_function_eV": 0.06, "adatom's_rough_share_of_the_motion_along_the_path": 0.48, "atoms_around_the_adatom_A": "Cu 0.00 0.00 0.00; Cu -1.61 -1.61 0.00; Cu 1.93 -0.91 -0.80; Cu -0.91 1.93 -0.80; Cu 0.45 0.45 -2.42; Cu 1.71 1.71 -0.75; Cu -2.08 0.47 -2.42; Cu 0.47 -2.08 -2.42; Cu -0.70 -3.54 -0.80; Cu -3.54 -0.70 -0.80; Cu -2.06 -2.06 -2.42; Cu 1.80 -3.41 -0.80; Cu -3.41 1.80 -0.80; Cu 3.01 0.47 -2.50; Cu 0.47 3.01 -2.50"}}, "clean_surface": {"work_function_eV": {"r²SCAN+rVV10": 4.57, "PBEsol": 4.61, "RPBE": 4.29}, "top_layer's_d_band_centre_from_the_Fermi_level_eV": {"r²SCAN+rVV10": {"Cu": -2.47}}}, "free_atom": {"moment_muB": {"r²SCAN+rVV10": 1.0, "PBEsol": 1.0, "RPBE": 1.0}}, "run_times": ["r²SCAN+rVV10 relaxation of a bulk metal in the DFT code (1 atoms): 8 s on 8 vCPUs (AMD EPYC).", "r²SCAN+rVV10 relaxation of a clean slab (80 atoms): 384 s on 16 vCPUs (AMD EPYC).", "search for sites and paths on the learned potential PET-MAD-S v1.6.0 (81 atoms): 166 s on 8 vCPUs (AMD EPYC).", "r²SCAN+rVV10 single points that steer the search in the DFT code, 2 runs (81 atoms): 32 to 124 s each on 16 vCPUs (AMD EPYC).", "search for sites and paths on the learned potential PET-OMAD-S v1.0.0, corrected to the DFT points so far, 2 runs (81 atoms): 108 to 145 s each on 8 vCPUs (AMD EPYC, Intel Xeon).", "r²SCAN+rVV10 points that settle a minimum, and its search for lower states, in the DFT code (81 atoms): 518 s on 16 vCPUs (AMD EPYC).", "r²SCAN+rVV10 points that settle a saddle, and its search for lower states, in the DFT code, 2 runs (81 atoms): 415 to 429 s each on 16 vCPUs (AMD EPYC).", "r²SCAN+rVV10 single point of a clean slab, with the search for lower states, in the DFT code (80 atoms): 401 s on 16 vCPUs (AMD EPYC).", "r²SCAN+rVV10 states of a free atom in the DFT code (1 atoms): 31 s on 8 vCPUs (AMD EPYC).", "r²SCAN+rVV10 single points for the adatom's vibrations in the DFT code, 2 runs (81 atoms): 227 to 230 s each on 16 vCPUs (AMD EPYC).", "PBEsol relaxation of a bulk metal in the DFT code (1 atoms): 7 s on 8 vCPUs (AMD EPYC).", "PBEsol relaxation of a clean slab, 2 runs (80 atoms): 16 to 204 s each on 16 vCPUs (AMD EPYC).", "PBEsol single point of a clean slab, with the search for lower states, in the DFT code (80 atoms): 272 s on 16 vCPUs (AMD EPYC).", "PBEsol states of a free atom in the DFT code (1 atoms): 11 s on 8 vCPUs (AMD EPYC).", "PBEsol points that settle a minimum, and its search for lower states, in the DFT code (81 atoms): 318 s on 16 vCPUs (AMD EPYC).", "PBEsol points that settle a saddle, and its search for lower states, in the DFT code, 2 runs (81 atoms): 218 to 222 s each on 16 vCPUs (AMD EPYC).", "RPBE relaxation of a bulk metal in the DFT code (1 atoms): 6 s on 8 vCPUs (AMD EPYC).", "RPBE relaxation of a clean slab, 2 runs (80 atoms): 18 to 228 s each on 16 vCPUs (AMD EPYC).", "RPBE single point of a clean slab, with the search for lower states, in the DFT code (80 atoms): 239 s on 16 vCPUs (AMD EPYC).", "RPBE states of a free atom in the DFT code (1 atoms): 11 s on 8 vCPUs (AMD EPYC).", "RPBE points that settle a minimum, and its search for lower states, in the DFT code (81 atoms): 212 s on 16 vCPUs (AMD EPYC).", "RPBE points that settle a saddle, and its search for lower states, in the DFT code, 2 runs (81 atoms): 233 to 241 s each on 16 vCPUs (AMD EPYC)."]}